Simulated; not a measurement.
{"material": "amorphous SiO₂/largely crystalline HfO₂ with an oxide layer of 50% Eu and 50% Nb", "family": "dipole layers between amorphous silica and largely crystalline hafnia", "design": {"dopant": "Eu", "codopant": "Nb", "share": 50}, "added_cations_1e14_per_cm2": {"Eu": 3.63, "Nb": 3.63}, "method": "Learned potentials made this structure. NEP89 quenched the two films, and PET-MAD relaxed them, and then, with every mass set to 25 u, melted the middle of the stack at 5000 K, held it at 3200 K for 4.5 ps, cooled it to 1400 K in 9 ps and then to 100 K, and relaxed it. r²SCAN in VASP at 420 eV (PAW, Γ point, dipole correction) then relaxed it for up to 12 steps, towards 0.12 eV/Å. Atoms tagged 0 stayed where the potentials put them, and those tagged 2 moved as one body. A threshold shift is the vacuum step of a blank, which is the same stack with a layer of HfO₂, less this stack's. The learned potential is poor for open 4f shells, so it melted Y in place of Eu, and only the DFT relaxation tells the two apart. There Eu is trivalent, with its 4f electrons held in the core, so their levels are left out of the gap. Our DFT code has no PAW file of Eu, Gd or Yb with 4f in the core, so VASP calculated these cells. The undoped ones are our DFT code's.", "check_against_measurements": "This method missed its check: for six elements, differences between mean shifts were 0.32 V off, where 0.25 was allowed and predicting no change gives 0.44. That supports a large change's direction, and not its size. The other quantities are unchecked. No measured shift was compared for Eu. No measured shift was compared for Nb.", "limits": "There is no silicon channel, gate metal or fixed charge, and the layer was put at the interface by hand. The potentials have no explicit long-range electrostatics. PET-MAD's energies favour large dipoles more than r²SCAN's do, so it probably exaggerates differences between layers. The slab's free faces can set its gap. The melt's height is fixed by an assumed volume for each oxide, which the added thickness mostly repeats.", "note": "This is one small glass. Its step scatters from glass to glass by 0.6 to 1.2 V, depending on the layer, so only the mean of many is a prediction. A state's shares are of its weight inside VASP's PAW spheres, and another division would give other shares.", "zero_of_the_shifts": "The blank only adds HfO₂ to HfO₂, which should shift nothing, yet its vacuum step lies 0.26 ± 0.05 V from that of the stack with no layer, for an unknown cause. So the zero of these shifts is unsure by about that much, and those from the blank were mostly more negative than the measured ones. This layer's mean shift is negative from the blank and positive from the stack with no layer, so the calculation doesn't show which way it moves a threshold.", "threshold_shift_of_all_cells_V": {"mean": -0.213, "standard_error": 0.067, "cells": 127, "mean_from_the_stack_with_no_layer": 0.052}, "r2SCAN": {"vacuum_step_hafnia_less_silica_eV": -0.579, "slab_gap_eV": 3.196, "highest_filled_state_shares": {"O": 0.95, "Si": 0.0, "Hf": 0.05, "Eu": 0.0, "Nb": 0.0}, "lowest_empty_state_shares": {"O": 0.17, "Si": 0.0, "Hf": 0.04, "Eu": 0.01, "Nb": 0.78}, "threshold_shift_V": -0.717, "largest_force_left_eV_per_angstrom": 0.389, "dopants": {"Eu": {"effective_coordination_number": 5.41, "oxygen_bond_angstrom": 2.333, "share_of_its_oxygens_on_Si": 0.43, "share_of_its_oxygens_on_Hf": 0.48}, "Nb": {"effective_coordination_number": 4.91, "oxygen_bond_angstrom": 1.959, "share_of_its_oxygens_on_Si": 0.25, "share_of_its_oxygens_on_Hf": 0.44}}, "Si_O_Si_bridges": 43, "oxygens_on_one_Si": 10, "O_O_bonds": 0}, "structure_from_the_learned_potentials": {"cell_angstrom": [10.5, 10.5, 30.0], "elements": "O O Si O O O O Si O O O Si O O O Si O Si Si O O O O O O O Si O Si Si O O O Si O O Si O Si O Si O O O O Si O O Si O Si O O O O Si O O Si O O Si Si O O Si Si O Si Si O O O O Hf O O O O O O O O O Hf Hf O Hf Hf O O Hf O Hf O O O Hf O Hf Hf O O O O O O Hf Hf O O O Hf Hf O O Hf O Hf O O Hf O O O Hf O O O O Hf Hf O Hf O O O Hf O O O O Hf Hf O O O O O O O Eu Nb Eu Nb O O O Eu O O Eu Nb O O O O Nb", "tags": "100010011000011001001011001001101010111110011001111100111000010011110011221211122212221211122112112121212221221112121211222212211112221121112121111111111111111111111111", "positions_angstrom": [[6.424, 9.692, 9.847], [10.329, 9.98, 5.696], [3.38, 1.358, 6.399], [6.757, 5.049, 8.592], [0.537, 9.195, 10.27], [6.169, 8.656, 5.895], [4.841, 9.188, 8.078], [2.479, 4.498, 13.115], [8.81, 1.329, 13.277], [3.032, 5.545, 5.47], [8.821, 7.913, 5.771], [7.364, 7.682, 6.439], [7.902, 3.769, 6.623], [7.646, 7.651, 10.701], [2.687, 2.622, 10.302], [0.332, 0.782, 6.514], [10.494, 8.426, 7.804], [3.942, 2.242, 9.397], [10.331, 9.633, 8.893], [9.469, 2.91, 8.62], [9.475, 4.664, 11.017], [4.723, 3.605, 9.22], [6.097, 4.918, 11.13], [4.795, 0.983, 9.993], [10.488, 4.592, 6.915], [1.016, 7.548, 5.505], [10.156, 3.637, 9.942], [3.54, 8.05, 6.133], [9.413, 3.357, 7.059], [5.306, 5.583, 12.357], [1.918, 0.544, 11.587], [0.295, 0.471, 8.117], [0.174, 2.39, 10.876], [10.304, 8.426, 6.174], [3.804, 4.996, 12.332], [1.853, 0.997, 6.078], [0.385, 8.6, 11.795], [5.487, 7.202, 12.229], [2.921, 9.806, 11.901], [0.301, 8.106, 17.21], [1.685, 2.116, 11.434], [9.912, 2.078, 6.192], [6.963, 6.157, 6.135], [7.124, 2.718, 10.13], [0.864, 4.579, 9.373], [3.625, 4.202, 6.236], [1.872, 6.428, 7.636], [10.225, 7.14, 11.747], [7.585, 8.618, 9.434], [3.761, 9.276, 10.59], [6.244, 4.016, 9.791], [9.932, 9.517, 12.726], [3.558, 1.579, 8.006], [3.666, 2.724, 5.547], [3.847, 10.383, 13.101], [4.846, 9.902, 9.558], [1.977, 2.922, 12.818], [4.324, 0.111, 5.932], [2.386, 6.914, 6.152], [5.187, 4.408, 6.604], [7.48, 7.823, 8.038], [6.973, 7.962, 12.207], [4.714, 9.126, 6.476], [2.556, 3.998, 7.46], [6.938, 9.541, 12.451], [10.199, 5.585, 12.187], [9.562, 0.041, 13.945], [1.918, 8.617, 12.367], [6.7, 4.818, 6.981], [1.29, 4.928, 7.872], [1.27, 5.285, 12.392], [8.764, 9.768, 9.347], [6.392, 5.704, 24.465], [1.142, 8.458, 22.705], [0.948, 5.768, 20.377], [1.134, 5.731, 22.514], [9.528, 5.121, 13.612], [9.593, 6.928, 20.147], [8.052, 3.933, 15.241], [4.646, 8.46, 22.693], [4.645, 0.485, 22.508], [6.393, 0.454, 24.461], [4.64, 0.418, 18.499], [2.89, 5.706, 24.459], [9.895, 9.578, 23.002], [8.141, 1.741, 24.098], [2.759, 4.78, 20.821], [8.141, 6.99, 24.095], [3.363, 2.288, 18.314], [9.754, 1.703, 19.958], [9.898, 4.432, 20.839], [4.642, 1.743, 24.092], [4.641, 3.209, 22.703], [4.554, 0.142, 20.48], [6.428, 4.695, 20.934], [9.892, 8.143, 24.53], [8.219, 4.046, 18.735], [8.165, 0.39, 20.31], [6.39, 8.146, 24.517], [4.602, 5.213, 20.232], [4.642, 6.995, 24.087], [1.596, 7.416, 19.478], [6.39, 2.896, 24.526], [10.211, 2.673, 16.713], [1.138, 3.206, 22.702], [9.889, 5.701, 24.465], [8.148, 8.455, 22.705], [8.176, 5.46, 20.254], [9.887, 4.325, 22.995], [9.889, 2.894, 24.523], [9.994, 9.773, 20.851], [4.26, 2.736, 14.489], [10.352, 8.528, 19.105], [2.889, 4.326, 22.995], [8.529, 9.674, 18.533], [2.896, 8.145, 24.516], [7.557, 10.008, 16.772], [9.896, 0.453, 24.474], [6.582, 2.891, 18.156], [6.818, 1.729, 19.792], [2.89, 2.895, 24.522], [2.895, 9.578, 22.991], [8.148, 0.48, 22.517], [4.643, 5.73, 22.51], [5.941, 8.702, 17.179], [1.14, 1.742, 24.094], [2.897, 0.454, 24.459], [4.804, 3.525, 19.226], [3.203, 1.641, 20.313], [6.42, 9.793, 20.875], [10.182, 3.276, 18.537], [6.392, 4.327, 22.997], [8.139, 3.202, 22.702], [1.139, 6.992, 24.094], [6.111, 1.825, 12.712], [1.038, 10.188, 18.734], [8.14, 5.73, 22.513], [1.18, 0.826, 20.333], [6.931, 6.491, 18.938], [2.897, 9.693, 20.896], [1.138, 0.483, 22.513], [7.434, 1.376, 17.136], [6.399, 9.578, 22.991], [4.289, 10.03, 16.778], [2.836, 0.934, 16.715], [0.715, 5.04, 18.522], [8.784, 9.838, 15.222], [5.98, 4.725, 17.031], [4.295, 6.524, 18.749], [7.84, 7.073, 13.25], [5.948, 5.136, 13.826], [1.064, 10.125, 16.519], [4.997, 1.176, 13.93], [2.246, 6.72, 17.446], [7.681, 5.6, 14.548], [1.434, 2.365, 18.915], [2.96, 4.14, 17.267], [0.368, 0.698, 14.656], [7.516, 0.937, 11.388], [2.631, 4.712, 14.696], [2.864, 8.723, 16.567], [9.874, 2.92, 14.664], [5.876, 6.659, 17.408], [5.686, 0.126, 15.374], [4.283, 6.237, 16.194], [4.932, 2.581, 16.874], [7.375, 6.697, 16.014], [4.238, 4.235, 15.966]]}, "structure_after_r2SCAN": {"cell_angstrom": [10.5, 10.5, 30.0], "elements": "O O Si O O O O Si O O O Si O O O Si O Si Si O O O O O O O Si O Si Si O O O Si O O Si O Si O Si O O O O Si O O Si O Si O O O O Si O O Si O O Si Si O O Si Si O Si Si O O O O Hf O O O O O O O O O Hf Hf O Hf Hf O O Hf O Hf O O O Hf O Hf Hf O O O O O O Hf Hf O O O Hf Hf O O Hf O Hf O O Hf O O O Hf O O O O Hf Hf O Hf O O O Hf O O O O Hf Hf O O O O O O O Eu Nb Eu Nb O O O Eu O O Eu Nb O O O O Nb", "tags": "100010011000011001001011001001101010111110011001111100111000010011110011221211122212221211122112112121212221221112121211222212211112221121112121111111111111111111111111", "positions_angstrom": [[6.443, 9.668, 9.837], [10.329, 9.98, 5.696], [3.38, 1.358, 6.399], [6.757, 5.049, 8.592], [0.736, 9.19, 10.136], [6.169, 8.656, 5.895], [4.841, 9.188, 8.078], [2.395, 4.499, 13.098], [8.906, 1.178, 13.183], [3.032, 5.545, 5.47], [8.821, 7.913, 5.771], [7.364, 7.682, 6.439], [7.902, 3.769, 6.623], [7.54, 7.51, 10.654], [2.739, 2.613, 10.348], [0.332, 0.782, 6.514], [10.494, 8.426, 7.804], [3.963, 2.229, 9.401], [10.331, 9.633, 8.893], [9.469, 2.91, 8.62], [9.484, 4.557, 11.012], [4.723, 3.605, 9.22], [6.04, 4.924, 11.099], [4.816, 0.96, 9.985], [10.488, 4.592, 6.915], [1.016, 7.548, 5.505], [10.185, 3.569, 9.929], [3.54, 8.05, 6.133], [9.413, 3.357, 7.059], [5.325, 5.487, 12.412], [2.039, 0.513, 11.628], [0.295, 0.471, 8.117], [0.218, 2.273, 10.783], [10.304, 8.426, 6.174], [3.813, 4.941, 12.475], [1.853, 0.997, 6.078], [0.46, 8.505, 11.59], [5.475, 7.11, 12.358], [2.981, 9.731, 11.969], [0.327, 7.467, 16.688], [1.704, 2.052, 11.421], [9.912, 2.078, 6.192], [6.963, 6.157, 6.135], [7.095, 2.716, 10.162], [0.874, 4.539, 9.366], [3.625, 4.202, 6.236], [1.872, 6.428, 7.636], [10.27, 7.064, 11.442], [7.579, 8.557, 9.462], [3.824, 9.232, 10.637], [6.24, 4.015, 9.786], [9.877, 9.402, 12.369], [3.558, 1.579, 8.006], [3.666, 2.724, 5.547], [3.898, 10.195, 13.21], [4.862, 9.869, 9.573], [1.799, 2.94, 12.786], [4.324, 0.111, 5.932], [2.386, 6.914, 6.152], [5.187, 4.408, 6.604], [7.48, 7.823, 8.038], [6.981, 7.813, 12.204], [4.714, 9.126, 6.476], [2.556, 3.998, 7.46], [6.996, 9.383, 12.441], [10.272, 5.566, 12.056], [9.692, -0.156, 13.677], [1.919, 8.539, 12.33], [6.7, 4.818, 6.981], [1.29, 4.928, 7.872], [1.359, 5.311, 12.171], [8.803, 9.668, 9.445], [6.645, 4.972, 23.94], [1.395, 7.726, 22.179], [1.209, 5.121, 19.865], [1.387, 4.998, 21.988], [9.743, 5.135, 13.538], [9.799, 6.21, 19.627], [8.304, 3.62, 14.972], [4.899, 7.728, 22.167], [4.898, -0.248, 21.982], [6.646, -0.278, 23.935], [4.788, -0.164, 17.979], [3.143, 4.973, 23.934], [10.148, 8.846, 22.477], [8.394, 1.008, 23.572], [3.011, 4.068, 20.312], [8.394, 6.257, 23.569], [3.584, 1.62, 17.797], [10.028, 0.996, 19.573], [10.172, 3.735, 20.329], [4.895, 1.01, 23.566], [4.894, 2.476, 22.177], [4.818, -0.489, 19.961], [6.68, 3.832, 20.44], [10.145, 7.41, 24.004], [8.452, 3.403, 18.295], [8.397, -0.305, 19.826], [6.643, 7.413, 23.991], [4.868, 4.471, 19.78], [4.895, 6.262, 23.561], [1.73, 6.766, 18.932], [6.643, 2.163, 24.001], [10.335, 2.005, 16.422], [1.391, 2.473, 22.176], [10.142, 4.968, 23.94], [8.401, 7.722, 22.179], [8.4, 4.76, 19.844], [10.14, 3.592, 22.469], [10.142, 2.161, 23.997], [10.204, 9.039, 20.35], [4.0, 2.684, 14.113], [10.497, 7.84, 18.605], [3.142, 3.594, 22.469], [8.689, 9.055, 18.074], [3.148, 7.412, 23.99], [7.663, 9.462, 16.325], [10.148, -0.28, 23.948], [6.861, 2.277, 17.712], [7.043, 1.034, 19.289], [3.143, 2.162, 23.996], [3.148, 8.845, 22.465], [8.401, -0.253, 21.991], [4.896, 4.997, 21.984], [6.05, 8.123, 17.019], [1.393, 1.009, 23.568], [3.15, -0.279, 23.933], [5.043, 2.806, 18.66], [3.432, 0.98, 19.818], [6.654, 9.116, 20.365], [10.416, 2.585, 18.241], [6.645, 3.594, 22.471], [8.392, 2.469, 22.177], [1.392, 6.259, 23.568], [6.146, 1.561, 13.045], [1.248, 9.473, 18.253], [8.392, 4.997, 21.987], [1.464, 0.094, 19.841], [6.976, 5.864, 18.854], [3.175, 9.021, 20.363], [1.391, -0.25, 21.987], [7.702, 0.816, 16.694], [6.652, 8.845, 22.466], [4.403, 9.222, 16.38], [3.187, 0.344, 16.068], [0.96, 4.326, 18.063], [9.11, 9.48, 14.956], [6.199, 4.21, 16.699], [4.408, 5.832, 18.406], [7.9, 6.876, 13.152], [6.063, 4.875, 13.768], [1.128, 9.583, 16.019], [4.948, 1.002, 14.246], [2.218, 6.036, 16.751], [7.892, 5.337, 14.426], [1.679, 1.606, 18.377], [3.247, 3.511, 16.867], [0.616, 0.409, 14.207], [7.459, 0.864, 11.44], [2.31, 4.717, 14.685], [2.863, 8.104, 15.998], [10.254, 2.687, 14.422], [6.025, 6.146, 17.24], [5.869, -0.532, 15.216], [4.509, 5.857, 15.861], [5.298, 1.991, 16.139], [7.652, 6.372, 15.971], [4.509, 3.876, 15.578]]}, "run_times": ["melt and quench of 2 cells with the learned potential PET-MAD, 64 runs (168 atoms): 2,501 to 6,194 s each on 4 vCPUs (AMD EPYC, Intel Xeon).", "r²SCAN relaxation in VASP, 128 runs (168 atoms): 1,434 to 18,487 s each on 16 vCPUs (AMD EPYC, Intel Xeon).", "HSE06 single point in VASP, 4 runs (168 atoms): 1,682 to 2,807 s each on 16 vCPUs (AMD EPYC, Intel Xeon)."]}